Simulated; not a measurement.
{"formula": "K2UNpS4", "space_group": "P2/m", "property": "band gap", "method": {"name": "HSE06, without phonons or spin–orbit coupling", "program": "dft", "known_error": "We have no test on such magnets, and in our tests on four magnetic dioxides of actinides HSE06 missed the measured gap by 0.3 eV on average."}, "notes": ["Whether the gap is direct is judged in the zone of the magnetic cell, which is twice as large as the crystal's primitive cell and folds its bands.", "HSE06 with spin–orbit coupling isn't set up here for magnets.", "Spin–orbit coupling, which is left out, splits a partly filled f shell, and may change this gap markedly.", "The remaining notes are on the crystal's structure and ground state.", "A partly filled 5f shell has several states in r²SCAN, and a calculation can end in one that is up to 0.1 eV per atom above the lowest, with another gap and another ranking of the magnetic orders.", "The ground state's moments on uranium and neptunium are the spins alone, without the orbital moments that spin–orbit coupling brings. The real moments on uranium and neptunium, and their order, may be quite different, or they may vanish.", "r²SCAN puts the filled 5f levels of uranium and neptunium too high and the empty ones too low, which can close a gap.", "r²SCAN+rVV10 can give a metal moments that are too large, or that the real one lacks, and can choose the wrong order."], "caution": "The crystal's structure or ground state is in some doubt; see the notes after the results.", "structure": {"cell": {"a": 7.142, "b": 4.12, "c": 7.683, "beta": 108.01}, "sites": [["K", "1a", 0, 0, 0], ["K", "1e", 0.5, 0.5, 0], ["U", "1f", 0, 0.5, 0.5], ["Np", "1g", 0.5, 0, 0.5], ["S", "2m", 0.2361, 0, 0.7098], ["S", "2n", 0.2627, 0.5, 0.2906]], "relaxed_in": "r²SCAN+rVV10", "starting_structure": "a calculated one from the Alexandria database"}, "values": {"band_gap_eV": 0.68, "gap_type": "direct", "least_direct_gap_eV": 0.68, "band_gap_with_spin_orbit_eV": null}, "ground_state": {"method": "r²SCAN+rVV10", "program": "dft", "energy_above_hull_meV_per_atom": 0, "band_gap_eV": 0.0, "band_gap_with_spin_orbit_eV": 0.0, "magnetic_order": "antiferromagnetic", "kind_of_order_is_decided_in_this_method": false}, "notes_on_the_results": {"notes": ["The structure was relaxed as a metal's, since r²SCAN+rVV10 leaves it no gap.", "The remaining notes are on the crystal's structure and ground state.", "The magnetic order is undecided, since the lowest states are too close to rank with confidence.", "The ground state's bands, in r²SCAN+rVV10, touch or overlap only slightly, and that functional can close a real gap.", "Spin–orbit coupling takes the ground state's density of states at the Fermi level from 0.08 to 0.11 per eV per atom."]}, "run_times": {"this_property": ["HSE06 single point with band energies, with its SCF unconverged, 2 runs (16 atoms, 40 k-points, bands at 7 k-points, spin-polarised): 2.6 to 3.3 min each on 32 vCPUs (Intel Xeon).", "PBEsol+U single point, 2 runs (16 atoms, 6 k-points, spin-polarised): 27 s to 4.5 min each on 4 vCPUs (Intel Xeon).", "PBEsol+U search for the lowest filling of the orbitals (16 atoms, 6 k-points, spin-polarised, light settings): 3.7 min on 4 vCPUs (Intel Xeon).", "HSE06 single point with band energies, 2 runs (16 atoms, 40 k-points, bands at 7 k-points, spin-polarised): 25 to 29 min each on 32 vCPUs (Intel Xeon).", "Together these used 33 vCPU-hours."]}}